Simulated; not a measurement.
{"formula": "C6H20N2O9Pt", "space_group": "P-1", "property": "spin–orbit splittings at the band edges", "method": {"name": "r²SCAN with spin–orbit coupling", "program": "dft", "known_error": "In our tests on 11 semiconductors with no atom heavier than tellurium, r²SCAN's split-off energies were typically 5% under the measured ones (in Carrier and Wei, arXiv:cond-mat/0403409), while its gaps are usually too narrow, and its spin splittings have had only one test against measurement (Sakano et al., arXiv:1205.3005)."}, "notes": ["The bands, and so the gap, were made self-consistent with spin–orbit coupling, with no atom moved.", "The crystal has an inversion, which with time reversal keeps every level twofold, so no band's spins are split.", "Coordinates of k are in the reciprocal axes of the conventional cell.", "The remaining notes are on the crystal's structure and ground state.", "In a crystal of molecules, the gap in r²SCAN+rVV10 was typically 35 to 45% narrower than by G₀W₀ in our tests."], "caution": "The crystal's structure or ground state is in some doubt; see the notes after the results.", "values": {"r²SCAN_gap_without_the_coupling_eV": 3.25, "r²SCAN_gap_with_the_coupling_eV": 3.27, "valence_top_at": "zone-boundary point k = (0.5, 0.5, 0)", "conduction_bottom_at": "zone-boundary point k = (0, 0.5, 0)", "valence_spin_splitting_meV": 0, "valence_spin_splitting_coefficient_α_eV_Å": 0, "conduction_spin_splitting_meV": 0, "conduction_spin_splitting_coefficient_α_eV_Å": 0}, "structure": {"cell": {"a": 5.937, "b": 9.578, "c": 11.175, "alpha": 99.39, "beta": 98.42, "gamma": 87.33}, "sites": [["N", "2i", 0.1085, 0.1636, 0.4574], ["N", "2i", 0.2679, 0.6456, 0.5949], ["H", "2i", 0.0351, 0.3832, 0.9172], ["H", "2i", 0.0441, 0.0946, 0.3819], ["H", "2i", 0.1389, 0.3905, 0.6834], ["H", "2i", 0.1957, 0.2401, 0.4296], ["H", "2i", 0.1303, 0.6598, 0.9013], ["H", "2i", 0.1567, 0.4475, 0.3281], ["H", "2i", 0.1231, 0.0772, 0.1261], ["H", "2i", 0.2079, 0.5114, 0.1239], ["H", "2i", 0.1525, 0.1508, 0.0193], ["H", "2i", 0.1736, 0.5552, 0.5857], ["H", "2i", 0.2167, 0.1003, 0.509], ["H", "2i", 0.2279, 0.3082, 0.2395], ["H", "2i", 0.2548, 0.9645, 0.8216], ["H", "2i", 0.2526, 0.7074, 0.6774], ["H", "2i", 0.2841, 0.8751, 0.0283], ["H", "2i", 0.3784, 0.5627, 0.9475], ["H", "2i", 0.3552, 0.9206, 0.6303], ["H", "2i", 0.4393, 0.6204, 0.6], ["H", "2i", 0.4576, 0.2186, 0.9302], ["H", "2i", 0.4917, 0.8807, 0.8395], ["Pt", "2i", 0.1592, 0.7567, 0.458], ["C", "2i", 0.0861, 0.8492, 0.2159], ["C", "2i", 0.1501, 0.6096, 0.0904], ["C", "2i", 0.2545, 0.6421, 0.9797], ["C", "2i", 0.2671, 0.745, 0.1738], ["C", "2i", 0.3577, 0.778, 0.0574], ["C", "2i", 0.4575, 0.6951, 0.2655], ["O", "2i", -0.005, 0.5807, 0.3714], ["O", "2i", 0.0244, 0.0822, 0.8611], ["O", "2i", 0.036, 0.87, 0.3248], ["O", "2i", 0.2079, 0.1532, 0.1062], ["O", "2i", 0.2581, 0.361, 0.3218], ["O", "2i", 0.3457, 0.8845, 0.7869], ["O", "2i", 0.3337, 0.9257, 0.543], ["O", "2i", 0.3646, 0.3472, 0.7754], ["O", "2i", 0.4352, 0.6859, 0.3772]], "relaxed_in": "r²SCAN+rVV10", "starting_structure": "a measured one from the Crystallography Open Database"}, "ground_state": {"method": "r²SCAN+rVV10", "program": "dft", "energy_above_hull_meV_per_atom": 150, "magnetic_order": "none"}, "notes_on_the_results": {"notes": ["Without the coupling, neither edge is a threefold level that lies clear of the other bands, so no split-off energy is given.", "The remaining notes are on the crystal's structure and ground state.", "The crystal's relaxation moved far from the starting structure."]}, "run_times": {"this_property": ["r²SCAN single point, 2 runs (76 atoms): 6 s (16 k-points) and 39 s (72 k-points) on 16 vCPUs.", "r²SCAN single point with band energies, 2 runs (76 atoms, 16 k-points): 16 s (bands at 66 k-points) and 27 s (bands at 96 k-points) on 16 vCPUs (AMD EPYC).", "r²SCAN+SOC single point with band energies (76 atoms, 16 k-points, with a search for the band edges over many further k-points): 76 s on 16 vCPUs (Intel Xeon).", "Together these used 44 vCPU-minutes."]}}